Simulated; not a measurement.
{"film": "amorphous In–Ga oxide (In:Ga = 3:1)", "defect": "one F in place of an O", "series": "F atoms in place of O in amorphous In–Ga oxide (In:Ga = 3:1), from site to site", "method": "Plane-wave PAW DFT in our DFT code, at the one k-point (¼, ¼, ¼) and at the film's own fixed lattice. r²SCAN found the structures, with the middle of a smooth cutoff at 330 eV in the searches and then at 540 eV. HSE06, DD-PBE0 and HISS are single points at those structures, at 510 eV. DD-PBE0 has 1/ε∞ = 0.255 of exact exchange, by the film's calculated ε∞, and HISS is a double range-separated hybrid. An even number of electrons was relaxed without spin, and then tested for a lower magnetic state in r²SCAN, but not in the hybrids. \"HSE06, relaxed\" is no single point, but has each structure converged again in HSE06. At each charge DFT relaxed starting structures about the site. Where a first round of those gave a form of the wanted sort, with an even number of electrons, a learned potential proposed more. The lowest form of that sort was taken, which needn't be the lowest in the cell. Where hops were searched, it then settled, step by step, into any lower minimum that it reaches with its charge kept, either over less than 0.2 eV or, if that minimum is no hop away, by a way no higher than its lowest hop. The film wasn't annealed about it. At +1 it's the ion F⁻ at the chosen O's site, or within 2.5 Å of it. At −1, r²SCAN searched for a form that traps two further electrons on metals, of which one lies within 4.2 Å of that site or of the ion. Where there is none, or the level (+1/−1) lies over the conduction edge, it's a shallow donor as far as this search shows, and any such trap is at most metastable. Its starts had the ion at or beside its site, so that form and level are for an ion that has had no time to diffuse away. Parting into a neutral vacancy and a distant ion is often lower, and is estimated apart, where both were calculated. That adds the vacancy's formation energy to that of the added ion that is its cell's lowest in r²SCAN, with no interaction or barrier. Charge 0 wasn't searched, since all three traps of one electron that we tested gave it to the band in a larger cell. A formation energy has the Fermi level at the same method's conduction edge, counts F from ½F₂ and O from ½O₂ at rest, and has Kumagai and Oba's correction for a charge's images. A level (q/q′) is the Fermi level at which those charges' lowest forms tie. Unless they say otherwise, levels are counted from the same method's conduction edge in the perfect cell, with its atoms at rest, so a positive one is in the band. The valence edge is that cell's highest filled level, and a level under it means that the holes would rather be in the band. Two charges' forms may lie at different places, and what is calculated from both then includes the energy of that move. The edges are from a 2×2×2 mesh through Γ. Electrons that spread over more than a quarter of the atoms are the band's, and give no value. Atoms' charges and spins, lengths and harmonic wavenumbers are r²SCAN's, the last with all but the defect's own atoms held. A free energy adds the ideal gases, those atoms' modes and an O₂'s spin states, less the chosen O's three modes for each O of the film that those atoms include or replace, and no other change in the film's vibrations or edges. To see whether the glass itself had relaxed, each of r²SCAN's forms was undone and relaxed, which can miss a gain. A form one hop away wasn't, and may include one. It's the end of a hop that was recorded, and others may end lower. In, Ga and Zn count as bonded to O, F or N within 2.65, 2.35 and 2.5 Å, and to Cl within 0.35 more. Two anions are bonded within 2.1 Å, or 2.3 with Cl. A metal's count of O leaves out an added O₂. Its bond to O is broken or made if it passes that length by 0.15 Å on both sides. Coordinates are in Å from the middle of the defect's anions, or from the O that has most of a lone hole, as are a form's distances to the chosen site and to other forms. The film's change leaves out any atom that is added or taken out, with its bonds.", "film's_making": "The film is modelled by 8 cubic, periodic and stoichiometric cells of 180 atoms, with no surface and no hydrogen of their own. A learned potential cooled each from a melt, at 10 K/ps from 1,900 to 700 K, at no pressure. r²SCAN relaxed the cells to zero pressure, though a cube keeps a shear stress of about 1 GPa, and aged them: it put a vacancy (neutral, and +2) or a proton at each O, or a hydride beside each metal atom, relaxed, undid that and relaxed again, and kept any form that was over 0.04 eV lower with no O–O or metal–metal bond. A wider search can still find lower ones. A sputtered or ALD film isn't made so, and its structure may differ.", "known_errors": "At 30 sites of ten such defects in three compositions, r²SCAN's search was repeated with up to twice the starts and other random shakes. Of their 55 forms, 51 kept their energy within 0.05 eV. The other four differed by 0.3 to 0.5 eV (20 to 35% of r²SCAN's mean gap), two each way, so a search can miss a lower form. The two that fell were among the five traps beside F or Cl, so the level (+1/−1) may well be too high, there by 0.15 eV. In cells four times as large, relaxed again in r²SCAN at the lower cutoff and with no new search, 55 formation energies moved by 0.13 eV, and 39 levels by 0.12 (root mean squares; both about 9% of that gap). Those of charged added O, of two holes and of two trapped electrons moved by up to 0.5. At the same structures, 16 r²SCAN levels differed in VASP by 0.04 eV, and 47 formation energies by 0.08 (root mean squares; 3 and 6% of that gap). From each method's conduction edge, 27 two-electron levels of added O, and of N, F or Cl in an O's place, lay on average 0.60 eV higher in r²SCAN than in the RPA with G₀W₀'s edge, and 0.42 higher in HSE06 (20 and 14% of G₀W₀'s gap). DD-PBE0's and HISS's differed from the RPA's by 2 and 4% of it (root mean squares).", "lab_check": "No energy or level of this defect in an amorphous film was compared with a measurement, so those and their trends with composition are unchecked. In crystals, the enthalpies of making ZnF₂ and GaF₃ from their metals' oxides and F₂, with O₂ given off, were compared with measured ones, at 298 K and with r²SCAN's harmonic modes. HSE06's were 2.5% off (0.05 eV for each F; a root mean square), within our bar of 0.2 eV, r²SCAN's and DD-PBE0's 3%, and HISS's 6%. In crystalline In₂O₃ and ZnO, r²SCAN's search found no form that traps further electrons. That agrees with measured films of In₂O₃ and (Mg,Zn)O, in which F is a shallow donor, though most of their F gives no carrier. HSE06's gap of amorphous InGaZnO₄ is 21% under measured ones, and DD-PBE0's and HISS's are 8 to 9% over.", "cell": {"atoms": "In54 Ga18 O108", "side_Å": 13.26, "film's_density_g/cm³": 6.51}, "site": "cell 7, site 162 (In3Ga), an O that was chosen at random, apart from its cell's others", "that_O_in_the_perfect_film": {"its_metals_(and_how_many_O_each_has)": "Ga at 1.95 Å (6 O), In at 2.14 Å (6 O), In at 2.26 Å (6 O), In at 2.45 Å (6 O)", "Bader_charge_e": -1.33, "electron's_potential_energy_over_the_mean_at_O_eV": 0.04, "atoms_within_3.5_Å_of_it_xyz": "O 0.00 0.00 0.00; Ga 0.01 -0.34 -1.92; In -0.46 -1.67 1.26; In 0.37 1.59 1.57; In 2.31 -0.81 0.00; O 1.25 -1.75 -1.65; In -1.86 2.01 -0.62; O 0.11 2.85 -0.28; O 1.32 1.06 -2.32; O 2.28 0.66 1.70; O -1.42 1.01 -2.38; O -1.71 -1.56 -1.83; O -0.13 -0.22 2.95; O 1.58 -2.03 1.54; O -1.80 1.97 1.50; O -2.58 -1.41 1.41"}, "cell's_gap_eV": {"r²SCAN": 1.27, "HSE06": 2.28, "DD-PBE0": 3.02, "HISS": 3.25, "HSE06, relaxed": 2.34}, "calculated_static_permittivity_in_the_correction": 15.0, "charges": [{"charge": "+1", "starting_structures": "25", "it_is": "a fluoride ion", "its_anions": [{"atom": "F", "its_metals_(and_how_many_O_each_has)": "In at 2.21 Å (5 O), In at 2.36 Å (5 O), In at 2.58 Å (5 O)", "Bader_charge_e": -0.82}], "from_the_chosen_site_Å": 0.04, "film's_change": {"furthest_move": "In by 1.03 Å", "move_over_0.5_Å": "1 In, 1 O and 1 Ga", "bonds_broken": "2 In–O and 1 Ga–O", "bonds_made": "2 In–O"}, "atoms_within_3.5_Å_xyz": "F 0.00 0.00 0.00; In -0.46 -1.75 1.26; In 0.42 1.63 1.66; Ga 0.38 -0.18 -2.40; In 2.44 -0.86 0.02; O 1.36 -1.58 -1.69; In -1.79 1.97 -0.65; O 0.20 2.74 -0.28; O -1.21 0.95 -2.36; O -0.10 -0.25 2.87; O 2.30 0.64 1.64; O 1.56 -2.05 1.46; O -1.72 1.91 1.48; O -1.83 -1.66 -1.75; O -2.55 -1.45 1.41; O 1.52 1.29 -2.58", "its_own_atoms'_wavenumbers_cm⁻¹": [321, 260, 192], "formation_energy_eV": {"r²SCAN": -1.51, "HSE06": -1.27, "DD-PBE0": -0.95, "HISS": -0.83, "HSE06, relaxed": -1.24}, "of_which_the_images'_correction_in_r²SCAN_eV": 0.08, "to_add_for_a_free_energy_eV": {"against": "1 bar of F₂ and 0.2 bar of O₂", "100 °C": -0.07}}, {"charge": "−1", "starting_structures": "47, of which 37 shared their charge with a band, or had no bond to hold it", "it_is": "a fluoride ion, with two electrons trapped near it", "its_anions": [{"atom": "F", "its_metals_(and_how_many_O_each_has)": "Ga at 2.04 Å (5 O), In at 2.20 Å (5 O)", "Bader_charge_e": -0.83}], "trapped_electrons": {"of_the_highest_filled_level": "In with 5 O has 13% (and gains 0.44 e), In with 4 O has 9% (and gains 0.34 e)", "closest_of_those_metals": "In–In at 3.26 Å, against 3.39 in the perfect film"}, "from_the_chosen_site_Å": 0.21, "film's_change": {"furthest_move": "O by 2.93 Å", "move_over_0.5_Å": "5 O, 1 In and 1 Ga", "bonds_broken": "6 In–O and 1 Ga–O", "bonds_made": "3 In–O and 1 Ga–O"}, "atoms_within_3.5_Å_xyz": "F 0.00 0.00 0.00; Ga 0.18 -0.33 -2.01; In -0.29 -1.70 1.37; O 1.43 -1.66 -1.54; In 2.62 -0.76 0.04; O 0.21 2.73 -0.09; In -1.74 2.06 -0.54; In 0.63 1.85 1.95; O -1.54 -1.52 -1.79; O -1.24 1.07 -2.31; O 1.47 1.10 -2.24; O 0.03 -0.26 2.98; O 1.75 -1.94 1.53; O 2.42 0.74 1.71; O -2.39 -1.38 1.42", "its_own_atoms'_wavenumbers_cm⁻¹": [348, 276, 180], "trapped_electrons'_Kohn–Sham_level_from_the_conduction_edge_eV": {"r²SCAN": 0.04, "HSE06": -0.32, "DD-PBE0": -0.95, "HISS": -0.63, "HSE06, relaxed": -0.57}, "formation_energy_eV": {"r²SCAN": 2.34, "HSE06": 2.2, "DD-PBE0": 1.92, "HISS": 2.15, "HSE06, relaxed": 2.15}, "of_which_the_images'_correction_in_r²SCAN_eV": 0.02, "to_add_for_a_free_energy_eV": {"against": "1 bar of F₂ and 0.2 bar of O₂"}}], "between_the_charges'_forms_in_r²SCAN_Å": {"+1 and −1": 0.2}, "levels_from_the_conduction_edge_eV": {"(+1/−1)": {"r²SCAN": 1.93, "HSE06": 1.74, "DD-PBE0": 1.44, "HISS": 1.49, "HSE06, relaxed": 1.7}}, "stablest_of_these_charges_at_the_conduction_edge,_before_any_hop": {"r²SCAN": "+1", "HSE06": "+1", "DD-PBE0": "+1", "HISS": "+1", "HSE06, relaxed": "+1"}, "those_methods_agree_on_it": true, "formation_energy_of_this_site's_bare_vacancy,_before_any_settling_elsewhere,_by_charge_eV": {"+2": {"r²SCAN": 3.0, "HSE06": 3.14, "DD-PBE0": 3.81, "HISS": 4.32, "HSE06, relaxed": 3.19}, "0": {"r²SCAN": 3.69, "HSE06": 3.55, "DD-PBE0": 3.61, "HISS": 4.2, "HSE06, relaxed": 3.49}}, "energy_of_filling_it_from_½F₂,_with_electrons_at_the_conduction_edge_eV": {"from charge 0 to +1": {"r²SCAN": -5.2, "HSE06": -4.83, "DD-PBE0": -4.56, "HISS": -5.03, "HSE06, relaxed": -4.73}, "from charge +2 to +1": {"r²SCAN": -4.51, "HSE06": -4.41, "DD-PBE0": -4.77, "HISS": -5.15, "HSE06, relaxed": -4.44}}, "if_it_parts_into_that_vacancy_and_a_distant_ion": {"added_ions_compared_in_this_cell": 2, "formation_energy_of_the_lowest_at_−1_eV": {"r²SCAN": -2.98, "HSE06": -2.86, "DD-PBE0": -3.21, "HISS": -3.55, "HSE06, relaxed": -2.9}, "its_sum_with_the_neutral_vacancy's_eV": {"r²SCAN": 0.71, "HSE06": 0.69, "DD-PBE0": 0.4, "HISS": 0.65, "HSE06, relaxed": 0.59}, "that_sum_over_the_searched_form_at_−1_eV": {"r²SCAN": -1.63, "HSE06": -1.51, "DD-PBE0": -1.53, "HISS": -1.49, "HSE06, relaxed": -1.56}, "level_(+1/−1)_with_that_sum,_from_the_conduction_edge_eV": {"r²SCAN": 1.11, "HSE06": 0.98, "DD-PBE0": 0.67, "HISS": 0.74, "HSE06, relaxed": 0.92}, "note": "The bare vacancy is shallow in r²SCAN, so the band may take its electrons."}, "notes": ["At charge +1, this is the form into which it settled while its hops were searched, 0.18 eV under the first search's lowest in r²SCAN. ", "At charge +1, the film doesn't go back once the defect is undone, but in r²SCAN stays 0.06 eV over where it began.", "At charge −1, in r²SCAN, the highest filled level lies over the conduction edge or within 0.3 eV of it, so in a larger cell the band may take its electrons.", "At charge −1, the film doesn't go back once the defect is undone, but in r²SCAN stays 1.86 eV over where it began.", "In r²SCAN, HSE06, DD-PBE0, HISS and relaxed HSE06 it's a shallow donor here, unless the ion can leave its site behind, and this form at −1 is at most metastable."], "note_on_the_runs": "A run of rough relaxations has up to four, with the time of all and the steps of the longest.", "run_times": ["rough r²SCAN relaxations of a search, in our DFT code, 37 runs (180 atoms): 92 to 2,059 s each on 4 vCPUs (AMD EPYC, Intel Xeon).", "relaxations with a learned potential, and not DFT (180 atoms): 6 s on one shared H100.", "r²SCAN relaxation and single point, in our DFT code, 5 runs (180 atoms): 199 to 782 s each on 8 vCPUs (AMD EPYC, Intel Xeon).", "single points in HSE06, DD-PBE0, HISS, with the search for lower states, in our DFT code, 2 runs (180 atoms): 919 to 1,539 s each on 16 vCPUs (AMD EPYC, Intel Xeon).", "HSE06 relaxation and single point, in our DFT code, 2 runs (180 atoms): 518 to 826 s each on 16 vCPUs (AMD EPYC, Intel Xeon).", "r²SCAN force constants by finite differences, in our DFT code, 4 runs (180 atoms): 196 to 294 s each on 8 vCPUs (AMD EPYC, Intel Xeon).", "the molecule F₂ in each method, with its modes, in our DFT code (2 atoms): 210 s on 8 vCPUs (AMD EPYC 9755).", "the molecule O₂ in each method, in our DFT code (2 atoms): 43 s on one H200.", "single points in HSE06, DD-PBE0, HISS, with the search for lower states, in our DFT code (180 atoms): 46 s on one H100.", "HSE06 relaxation and single point, in our DFT code (180 atoms): 24 s on one H100.", "rough r²SCAN relaxations of a search, in our DFT code (180 atoms): 9 s on one H200.", "r²SCAN relaxation and single point, in our DFT code (180 atoms): 24 s on one H200.", "single points in HSE06, DD-PBE0, HISS, with the search for lower states, in our DFT code (180 atoms): 54 s on one H200.", "HSE06 relaxation and single point, in our DFT code (180 atoms): 24 s on one H200.", "single points in r²SCAN, HSE06, DD-PBE0, HISS, with the search for lower states, in our DFT code (180 atoms): 154 s on one H200.", "single points in HSE06, with the search for lower states, in our DFT code (180 atoms): 47 s on one H200."]}